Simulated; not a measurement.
{"case": "O as an interstitial at the interface of CoSi₂(001) on Si(001), with half a plane of Co", "method": "The results below are calculated by density functional theory, and not measured. Each follows the name of its functional. The learned potential PET-MAD relaxed 234 starting structures. From its lowest, the roomiest holes and displacements of the best, r²SCAN in our DFT code (PAW, 500 eV, Gaussian smearing of 0.1 eV) relaxed 34 to 0.02 eV/Å on a shifted 3×3 k-mesh, and gave the listed sites' values on 6×6. The slab has a dipole correction. Its two ends are held, at the distance that PET-MAD's relaxation or else the clean cell gave, unless r²SCAN's stress across it was over 0.3 GPa and so reset that. HSE06, also in our DFT code, ran on the whole cell at r²SCAN's structures. Its value is its difference from r²SCAN on 4×4, added to r²SCAN's. Taking that on 3×3 instead moves the energies and shifts that are given by up to 0.01 eV. For 3 of HSE06's sites our DFT code warned that a state with a gap or unpaired electrons might lie lower, which wasn't pursued. Band edges are the bulk crystal's in the same functional, placed in the cell by the potential at its atoms. For the lower density, only each region's lowest site, and any undistorted rival of a distorted one, were relaxed again by r²SCAN in a wider cell, with spin where they had it and values on 3×3. The meshes leave a change of under about 0.03 eV between the densities unresolved. A site has spin only where a moment is given. Nothing has spin–orbit coupling.", "check_against_measurements": "This method failed its check against measurements: r²SCAN missed 14 segregation and partition energies at silicides and germanides by 0.46 eV (root mean square), against 0.28 eV for guessing zero, though nearly all of those rest on one study each and about half weren't at equilibrium. Its shifts at the lowest site missed 22 measured changes in the effective barrier, mostly at unknown densities of dopant, by 0.26 eV, against 0.29 eV for guessing no change, and had the right sign for only 11 of the 15 that were 0.1 eV or more. No measurement tested the segregation energy from the semiconductor's interior, which site is lowest, the barriers themselves, or any value in HSE06 or at the lower density.", "numerical_checks": "In 24 cases at contacts, r²SCAN single points in VASP came within 0.08 eV of our DFT code's for one segregation energy each and any shift, and a finer k-mesh moved those by up to 0.04 eV. A longer search found no lower site for that energy but for a form of Se in Si that only a dense sheet can take. A slab thinner by a fifth moved four dopants' energies at one contact by up to 0.07 eV from the semiconductor's interior and 0.13 eV from the metal's.", "limits": "This is one ordered interface at 0 K, with one dopant atom in each cell. It has no steps, dislocations, vacancies, clusters or second phases, which can dominate a real sample, and nothing tests whether so much of the dopant would dissolve.", "interface": "Calculated figures here are r²SCAN's, unless another method is named. CoSi₂ (fluorite type, space group Fm-3m, with a = 5.32 Å before straining) is laid with its (001) face on Si(001), and its [1 0 0] direction along the semiconductor's [1 0 0]. The semiconductor has r²SCAN's own lattice, and the contact is strained to fit it, by +2.4% both along that direction and across it. That leaves it under a mean tension of 3.8 GPa, which a relaxed film lacks. That stress lowers a dopant's energy inside the contact by about 0.12 eV for each 5 Å³ that it adds, and does the opposite for one that shrinks the crystal. The Si ends in a plane of 4 Si, with 2 bonds between those atoms. The next plane has 2 Co, and the one over it 8 Si. The bonds from the semiconductor to the contact, up to 1.2 times the sum of the covalent radii, are 6 Si–Co of 2.31 to 2.32 Å and 4 Si–Si of 2.37 to 2.48 Å. The slab has 30 Å of the semiconductor under 14 Å of the contact. The contact's far face is held on the strained crystal's sites, and is bare. Hydrogen closes every bond of the semiconductor's far face. The learned potential PET-MAD searched over where each crystal ends and how the two lie, with single atoms of Co and Si added or removed, and r²SCAN relaxed 10 of its lowest structures. The lowest of those was taken. Short anneals with that potential then found no lower arrangement of the same atoms. The search may have missed a lower structure, and kept only abrupt ones, so any mixing or further reaction of the two crystals is left out. The structure wasn't compared with a measured one.", "definitions": "The segregation energy is that of the cell with O on the lowest site found at the interface, less that with it on the lowest found in one side's interior, both as an interstitial. It is negative where the dopant prefers the interface, which reaches from about 3.8 Å under the boundary to 3.8 Å over it. The boundary is the height at which Si, below, meets CoSi₂. The energies in sites count from that lowest site at the interface. Every cell is neutral and has one dopant, so in an interior too the dopants form a sheet. Its carriers can pass to the other side, 1 to 2 nm away, so that reference isn't a bulk crystal's at a set Fermi level. The shift is the doped cell's barrier for electrons less the clean cell's, from the electrostatic potential at the deep atoms of each side, so that it includes any band bending in the first 1 to 2 nm. The barrier for holes changes by as much the other way. A barrier lies between the Fermi level and a band edge of bulk Si, and is negative where the Fermi level is in that band. O was also tried in place of Co or Si, with DFT only where the potential put that near the lowest. Sites that replace different atoms are compared at the chemical potentials that the crystals Si and CoSi₂ set.", "warnings": ["In r²SCAN the fit leaves CoSi₂ under a mean tension of 3.8 GPa, which can move a misfitting dopant's energy there by tenths of an eV from a relaxed film's."], "dopant_density_in_1e14_per_cm2": 1.69, "segregation_energy_eV": {"from the interior of Si": {"r2SCAN": -0.49, "HSE06": -0.48}, "from the interior of CoSi₂": {"r2SCAN": -1.74, "HSE06": -1.6}}, "electron_barrier_shift_eV": {"r2SCAN": 0.0, "HSE06": -0.01}, "lowest_site_at_the_interface": {"relaxed_in": "r2SCAN", "place": "the interface", "sort": "as an interstitial", "height_over_the_boundary_A": 0.5, "neighbours": "2 Si at 1.64 to 1.65 Å"}, "partition_energy_eV": {"inside CoSi₂ less inside Si": {"r2SCAN": 1.25, "HSE06": 1.12}}, "barriers_eV": {"r2SCAN": {"clean": {"for electrons": 0.59, "for holes": 0.19}, "doped": {"for electrons": 0.59, "for holes": 0.19}}, "HSE06": {"clean": {"for electrons": 0.81, "for holes": 0.35}, "doped": {"for electrons": 0.8, "for holes": 0.36}}}, "at_a_lower_density_in_r2SCAN": {"dopant_density_in_1e14_per_cm2": 0.84, "segregation_energy_eV": {"from the interior of Si": -0.37, "from the interior of CoSi₂": -1.64}, "electron_barrier_shift_eV": -0.02, "neighbours_at_the_interface": "2 Si at 1.64 to 1.65 Å"}, "sites": [{"relaxed_in": "r2SCAN", "place": "the interior of Si", "sort": "as an interstitial", "height_over_the_boundary_A": -17.9, "neighbours": "2 Si at 1.62 to 1.63 Å", "counts_as_the_interface": false, "energy_eV": {"r2SCAN": 0.5}}, {"relaxed_in": "r2SCAN", "place": "the interior of Si", "sort": "as an interstitial", "height_over_the_boundary_A": -14.3, "neighbours": "2 Si at 1.62 to 1.63 Å", "counts_as_the_interface": false, "energy_eV": {"r2SCAN": 0.49, "HSE06": 0.48}}, {"relaxed_in": "r2SCAN", "place": "the interface", "sort": "as an interstitial", "height_over_the_boundary_A": -2.0, "neighbours": "2 Si at 1.61 to 1.64 Å", "counts_as_the_interface": true, "energy_eV": {"r2SCAN": 0.26}, "electron_barrier_shift_eV": {"r2SCAN": -0.02}}, {"relaxed_in": "r2SCAN", "place": "the interface", "sort": "as an interstitial", "height_over_the_boundary_A": -1.0, "neighbours": "2 Si at 1.64 Å", "counts_as_the_interface": true, "energy_eV": {"r2SCAN": 0.22}, "electron_barrier_shift_eV": {"r2SCAN": 0.01}}, {"relaxed_in": "r2SCAN", "place": "the interface", "sort": "as an interstitial", "height_over_the_boundary_A": -0.7, "neighbours": "2 Si at 1.62 to 1.63 Å", "counts_as_the_interface": true, "energy_eV": {"r2SCAN": 0.27}, "electron_barrier_shift_eV": {"r2SCAN": 0.0}}, {"relaxed_in": "r2SCAN", "place": "the interface", "sort": "as an interstitial", "height_over_the_boundary_A": 0.5, "neighbours": "2 Si at 1.64 to 1.65 Å", "counts_as_the_interface": true, "energy_eV": {"r2SCAN": 0.0, "HSE06": 0.0}, "electron_barrier_shift_eV": {"r2SCAN": 0.0, "HSE06": -0.01}}, {"relaxed_in": "r2SCAN", "place": "the interior of CoSi₂", "sort": "as an interstitial", "height_over_the_boundary_A": 6.9, "neighbours": "2 Si at 1.67 Å and 2 Co at 1.99 to 2.01 Å", "counts_as_the_interface": false, "energy_eV": {"r2SCAN": 1.78}}, {"relaxed_in": "r2SCAN", "place": "the interior of CoSi₂", "sort": "in place of Co", "height_over_the_boundary_A": 7.7, "neighbours": "2 Si at 1.71 Å", "replaces_atom": 132, "moved_off_that_site_A": 1.1, "counts_as_the_interface": false, "energy_eV": {"r2SCAN": 1.75}}, {"relaxed_in": "r2SCAN", "place": "the interior of CoSi₂", "sort": "in place of Co", "height_over_the_boundary_A": 8.3, "neighbours": "2 Si at 1.71 to 1.72 Å", "replaces_atom": 132, "moved_off_that_site_A": 1.0, "counts_as_the_interface": false, "energy_eV": {"r2SCAN": 1.75}}, {"relaxed_in": "r2SCAN", "place": "the interior of CoSi₂", "sort": "as an interstitial", "height_over_the_boundary_A": 9.6, "neighbours": "2 Si at 1.67 Å and 2 Co at 2.00 to 2.01 Å", "counts_as_the_interface": false, "energy_eV": {"r2SCAN": 1.74, "HSE06": 1.6}}], "change_in_an_electrons_potential_energy": {"about": "In r²SCAN, with the dopant on that lowest site: the median over the other atoms in slices of 4 Å, against the deep atoms of Si.", "height_over_the_boundary_A": [-30, -26, -22, -18, -14, -10, -6, -2, 2, 6, 10, 13], "eV": [0.0, 0.0, 0.0, 0.0, 0.0, 0.0, -0.01, -0.02, -0.07, -0.01, 0.01, 0.0]}, "structures": {"about": "Cartesian positions in Å, both relaxed in r²SCAN. The doped one has the lowest site at the interface, and began from PET-MAD's relaxed structure. Atoms count from 1.", "cell": [[7.6993, 0.0, 0.0], [0.0, 7.6993, 0.0], [0.0, 0.0, 59.4562]], "boundary_z": 38.17, "held_atoms": [1, 2, 9, 10, 17, 18, 25, 26, 33, 34, 35, 36, 37, 38, 39, 40, 144, 145, 146, 152, 153, 154, 160, 161, 162, 168, 169, 170], "clean": ["Si 3.557 3.856 7.873", "Si 3.905 5.781 9.158", "Si 5.825 1.931 10.518", "Si 5.788 3.856 11.878", "Si 0.014 0.006 13.238", "Si 0.016 1.931 14.600", "Si 1.941 5.781 15.961", "Si 1.941 0.007 17.323", "Si 3.557 0.006 7.874", "Si 3.905 1.931 9.159", "Si 5.825 5.781 10.518", "Si 5.788 0.006 11.878", "Si 0.014 3.856 13.239", "Si 0.016 5.781 14.600", "Si 1.941 1.931 15.961", "Si 1.941 3.856 17.321", "Si 7.406 3.856 7.874", "Si 0.055 5.781 9.159", "Si 1.976 1.931 10.518", "Si 1.939 3.856 11.878", "Si 3.863 0.007 13.238", "Si 3.866 1.931 14.600", "Si 5.791 5.781 15.961", "Si 5.790 0.007 17.323", "Si 7.406 0.007 7.874", "Si 0.055 1.931 9.159", "Si 1.976 5.781 10.518", "Si 1.939 0.006 11.878", "Si 3.863 3.856 13.239", "Si 3.866 5.781 14.600", "Si 5.791 1.931 15.961", "Si 5.790 3.856 17.321", "H 2.083 3.855 7.671", "H 4.123 3.855 6.500", "H 2.083 0.006 7.673", "H 4.122 0.007 6.500", "H 0.273 3.855 6.500", "H 5.933 3.857 7.672", "H 5.933 0.007 7.671", "H 0.273 0.007 6.500", "Si 3.866 3.856 18.682", "Si 3.866 5.780 20.045", "Si 5.790 1.933 21.406", "Si 5.790 3.856 22.771", "Si 0.016 0.007 24.124", "Si 0.016 1.927 25.491", "Si 1.940 5.788 26.851", "Si 1.940 0.006 28.226", "Si 3.865 3.859 29.555", "Si 3.866 0.007 18.684", "Si 3.866 1.933 20.045", "Si 5.790 5.780 21.406", "Si 5.790 0.007 22.764", "Si 0.016 3.856 24.133", "Si 0.016 5.786 25.489", "Si 1.940 1.925 26.853", "Si 1.940 3.858 28.199", "Si 3.865 0.006 29.593", "Si 0.016 3.856 18.682", "Si 0.016 5.780 20.045", "Si 1.941 1.933 21.406", "Si 1.941 3.856 22.771", "Si 3.865 0.007 24.124", "Si 3.865 1.927 25.491", "Si 5.790 5.788 26.851", "Si 5.790 0.006 28.226", "Si 0.016 3.859 29.555", "Si 0.016 0.007 18.684", "Si 0.016 1.933 20.045", "Si 1.941 5.780 21.406", "Si 1.941 0.007 22.764", "Si 3.865 3.856 24.133", "Si 3.865 5.786 25.490", "Si 5.790 1.925 26.853", "Si 5.790 3.858 28.199", "Si 0.016 0.006 29.593", "Si 3.865 5.761 30.938", "Si 5.790 1.959 32.291", "Si 5.790 3.851 33.711", "Si 0.015 0.000 34.945", "Si 0.015 1.873 36.401", "Si 1.940 6.361 37.618", "Si 3.865 1.953 30.931", "Si 5.790 5.756 32.300", "Si 5.790 0.013 33.601", "Si 0.015 3.849 35.095", "Si 0.015 5.826 36.381", "Si 1.940 1.075 37.645", "Si 0.016 5.761 30.938", "Si 1.940 1.958 32.291", "Si 1.940 3.851 33.711", "Si 3.865 0.000 34.945", "Si 3.865 1.873 36.401", "Si 5.790 6.361 37.619", "Si 0.016 1.953 30.932", "Si 1.940 5.756 32.300", "Si 1.940 0.013 33.601", "Si 3.865 3.849 35.095", "Si 3.865 5.827 36.380", "Si 5.790 1.075 37.645", "Si 5.792 5.860 39.940", "Si 3.865 7.671 40.126", "Co 1.940 3.902 41.132", "Si 3.865 3.863 42.520", "Si 1.940 5.732 42.592", "Co 0.015 1.969 43.853", "Co 3.865 1.752 38.726", "Si 5.790 1.854 39.991", "Si 3.865 3.625 39.972", "Co 1.940 7.674 41.364", "Si 3.865 0.022 42.622", "Si 1.940 1.966 42.557", "Co 0.015 5.757 43.863", "Si 1.939 5.860 39.940", "Si 0.015 7.670 40.125", "Co 5.790 3.902 41.132", "Si 0.015 3.862 42.520", "Si 5.789 5.732 42.592", "Co 3.865 1.969 43.853", "Co 0.015 1.753 38.726", "Si 1.940 1.854 39.990", "Si 0.015 3.625 39.971", "Co 5.790 7.674 41.364", "Si 0.015 0.023 42.622", "Si 5.790 1.966 42.557", "Co 3.865 5.757 43.863", "Si 1.940 1.945 45.166", "Si 0.015 3.859 45.186", "Co 5.790 0.016 46.464", "Si 1.940 5.786 45.166", "Si 0.015 0.015 45.166", "Co 5.790 3.866 46.477", "Si 5.790 1.945 45.166", "Si 3.865 3.859 45.186", "Co 1.940 0.016 46.464", "Si 5.790 5.786 45.166", "Si 3.865 0.015 45.166", "Co 1.940 3.866 46.477", "Si 0.015 0.023 47.770", "Si 5.790 1.938 47.780", "Co 3.865 5.795 49.073", "Si 5.789 5.793 50.374", "Si 3.865 0.018 50.376", "Co 1.940 3.868 51.663", "Si 3.865 3.868 52.956", "Si 1.940 5.793 52.956", "Si 0.015 3.866 47.774", "Si 5.790 5.790 47.776", "Co 3.865 1.942 49.078", "Si 5.789 1.942 50.372", "Si 3.865 3.868 50.377", "Co 1.940 0.018 51.663", "Si 3.865 0.019 52.956", "Si 1.940 1.943 52.956", "Si 3.865 0.023 47.770", "Si 1.940 1.938 47.780", "Co 0.015 5.795 49.073", "Si 1.940 5.793 50.374", "Si 0.015 0.018 50.376", "Co 5.789 3.868 51.663", "Si 0.015 3.868 52.956", "Si 5.790 5.793 52.956", "Si 3.865 3.866 47.774", "Si 1.940 5.790 47.775", "Co 0.015 1.942 49.078", "Si 1.940 1.942 50.372", "Si 0.015 3.868 50.377", "Co 5.789 0.018 51.663", "Si 0.015 0.019 52.956", "Si 5.790 1.943 52.956"], "doped": ["Si 3.557 3.856 7.669", "Si 3.905 5.781 8.954", "Si 5.824 1.944 10.316", "Si 5.784 3.872 11.677", "Si 0.008 0.033 13.039", "Si 0.008 1.961 14.402", "Si 1.931 5.822 15.765", "Si 1.928 0.050 17.129", "Si 3.557 0.006 7.669", "Si 3.905 1.931 8.954", "Si 5.824 5.794 10.316", "Si 5.784 0.023 11.677", "Si 0.008 3.883 13.039", "Si 0.008 5.811 14.402", "Si 1.931 1.971 15.765", "Si 1.928 3.900 17.128", "Si 7.406 3.856 7.669", "Si 0.055 5.781 8.954", "Si 1.975 1.944 10.315", "Si 1.934 3.872 11.677", "Si 3.858 0.033 13.039", "Si 3.857 1.961 14.402", "Si 5.781 5.822 15.764", "Si 5.778 0.050 17.129", "Si 7.406 0.007 7.669", "Si 0.055 1.931 8.954", "Si 1.975 5.794 10.315", "Si 1.934 0.023 11.677", "Si 3.858 3.882 13.039", "Si 3.857 5.811 14.402", "Si 5.781 1.971 15.765", "Si 5.778 3.900 17.127", "H 2.083 3.855 7.467", "H 4.123 3.855 6.295", "H 2.083 0.006 7.468", "H 4.122 0.007 6.296", "H 0.273 3.855 6.296", "H 5.933 3.857 7.467", "H 5.933 0.007 7.466", "H 0.273 0.007 6.296", "Si 3.852 3.911 18.490", "Si 3.849 5.837 19.855", "Si 5.773 2.001 21.217", "Si 5.770 3.926 22.585", "Si -0.005 0.090 23.940", "Si -0.007 2.011 25.312", "Si 1.916 5.882 26.668", "Si 1.913 0.099 28.052", "Si 3.841 3.972 29.379", "Si 3.852 0.060 18.492", "Si 3.849 1.990 19.854", "Si 5.773 5.847 21.219", "Si 5.770 0.079 22.579", "Si -0.005 3.936 23.949", "Si -0.007 5.871 25.304", "Si 1.916 2.019 26.678", "Si 1.913 3.959 28.024", "Si 3.841 0.106 29.418", "Si 0.002 3.911 18.490", "Si -0.001 5.837 19.855", "Si 1.923 2.001 21.215", "Si 1.920 3.926 22.583", "Si 3.842 0.090 23.938", "Si 3.840 2.011 25.310", "Si 5.763 5.884 26.659", "Si 5.761 0.098 28.043", "Si -0.021 3.977 29.371", "Si 0.002 0.060 18.492", "Si -0.001 1.990 19.853", "Si 1.923 5.847 21.218", "Si 1.920 0.080 22.576", "Si 3.843 3.936 23.948", "Si 3.838 5.871 25.301", "Si 5.764 2.020 26.674", "Si 5.759 3.963 28.013", "Si -0.018 0.106 29.414", "Si 3.839 5.871 30.780", "Si 5.760 2.075 32.117", "Si 5.763 3.953 33.562", "Si 0.000 0.168 34.785", "Si 0.024 2.003 36.313", "Si 1.925 6.425 37.522", "Si 3.841 2.063 30.746", "Si 5.761 5.870 32.157", "Si 5.757 0.144 33.448", "Si 0.003 3.952 34.942", "Si 0.044 5.964 36.165", "Si 1.933 1.147 37.567", "Si -0.019 5.872 30.776", "Si 1.896 2.090 32.070", "Si 1.902 3.947 33.526", "Si 3.791 0.194 34.744", "Si 3.834 2.002 36.298", "Si 5.718 6.515 37.188", "Si -0.031 2.067 30.732", "Si 1.908 5.877 32.141", "Si 1.887 0.174 33.396", "Si 3.814 3.948 34.922", "Si 3.751 5.985 36.086", "Si 5.789 1.203 37.523", "Si 6.140 5.736 40.097", "Si 3.873 7.855 40.160", "Co 1.989 3.880 41.139", "Si 3.883 3.837 42.545", "Si 1.957 5.736 42.559", "Co 0.045 1.922 43.850", "Co 3.875 1.784 38.660", "Si 5.824 1.861 39.949", "Si 3.906 3.553 40.033", "Co 1.967 7.659 41.285", "Si 3.877 -0.032 42.618", "Si 1.957 1.931 42.544", "Co 0.019 5.741 43.844", "Si 1.647 5.810 39.849", "Si 0.034 7.725 40.079", "Co 5.821 3.823 41.212", "Si 0.062 3.816 42.530", "Si 5.764 5.715 42.607", "Co 3.877 1.922 43.847", "Co 0.014 1.801 38.667", "Si 1.931 1.880 39.940", "Si 0.045 3.685 39.956", "Co 5.793 7.624 41.289", "Si 0.037 -0.005 42.594", "Si 5.816 1.897 42.565", "Co 3.859 5.736 43.873", "Si 1.955 1.917 45.164", "Si 0.024 3.832 45.165", "Co 5.798 -0.008 46.459", "Si 1.935 5.763 45.161", "Si 0.025 -0.015 45.159", "Co 5.798 3.843 46.468", "Si 5.809 1.919 45.158", "Si 3.871 3.824 45.178", "Co 1.946 -0.009 46.465", "Si 5.800 5.762 45.168", "Si 3.871 -0.012 45.172", "Co 1.944 3.841 46.471", "Si 0.021 0.005 47.767", "Si 5.795 1.918 47.775", "Co 3.867 5.781 49.072", "Si 5.789 5.789 50.372", "Si 3.866 0.008 50.376", "Co 1.940 3.868 51.663", "Si 3.865 3.868 52.956", "Si 1.940 5.793 52.956", "Si 0.021 3.851 47.770", "Si 5.791 5.769 47.776", "Co 3.867 1.929 49.071", "Si 5.790 1.939 50.370", "Si 3.866 3.857 50.376", "Co 1.940 0.018 51.663", "Si 3.865 0.019 52.956", "Si 1.940 1.943 52.956", "Si 3.873 0.004 47.770", "Si 1.941 1.917 47.776", "Co 0.016 5.781 49.073", "Si 1.943 5.789 50.372", "Si 0.015 0.008 50.377", "Co 5.789 3.868 51.663", "Si 0.015 3.868 52.956", "Si 5.790 5.793 52.956", "Si 3.872 3.853 47.773", "Si 1.941 5.768 47.776", "Co 0.018 1.929 49.075", "Si 1.943 1.939 50.370", "Si 0.015 3.857 50.378", "Co 5.789 0.018 51.663", "Si 0.015 0.019 52.956", "Si 5.790 1.943 52.956", "O 5.498 5.682 38.592"]}, "run_times": ["r²SCAN relaxation in our DFT code, 46 runs (170 to 341 atoms): 152 to 1,049 s each on 16 vCPUs (AMD EPYC).", "search of the dopant's sites with the learned potential PET-MAD (170 atoms): 935 s on 16 vCPUs (AMD EPYC).", "r²SCAN single point in our DFT code, 27 runs (2 to 341 atoms): 3 to 788 s each on 16 vCPUs (AMD EPYC).", "HSE06 single point in our DFT code, 8 runs (170 to 171 atoms): 335 to 621 s each on 32 vCPUs (AMD EPYC).", "r²SCAN band edges of a bulk crystal in our DFT code, 2 runs (2 atoms): 5 s each on 16 vCPUs (AMD EPYC).", "HSE06 band edges of a bulk crystal in our DFT code (2 atoms): 7 s on 16 vCPUs (AMD EPYC)."]}